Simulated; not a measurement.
{"material": "amorphous Si₄₁B₃₄Ca₂₅ oxide", "nominal_atomic_percent": {"B": 13.18, "Ca": 9.69, "O": 61.24, "Si": 15.89}, "how_its_cells_were_made": "The learned potential PET-MAD-S 1.6 cooled 6 melts of about 101 atoms (starting temperature 3900 to 4300 K) at 110 to 120 K/ps, with its pressure corrected to DFT's, to 45% of their starting temperature, and then to 300 K in a few ps. VASP, in r²SCAN+rVV10 without spin, then relaxed each glass's atoms and volume at 0 K. Springs kept the hot anions from pairing. So fast a quench leaves more disorder than a real glass has, and the composition may really crystallise or unmix.", "caution": "Some of these results are doubtful; see the notes after them.", "cell": "Number 5 of 6. One cell's values scatter about the glass's.", "atoms_in_the_cell": {"B": 12, "Ca": 10, "O": 60, "Si": 16}, "structure": {"method": "A learned potential's quench, last relaxed in r²SCAN+rVV10 by our DFT code.", "cubic_cell_side_angstrom": 10.98, "positions_angstrom": {"B": [[7.18, 10.9, 4.07], [7.5, 4.0, 1.86], [7.63, 8.94, 2.9], [1.03, 0.49, 6.66], [10.9, 9.16, 10.4], [9.67, 1.08, 6.56], [3.91, 7.35, 8.95], [0.68, 3.52, 4.84], [8.32, 10.33, 8.04], [4.91, 1.09, 10.59], [5.13, 1.12, 8.14], [1.56, 2.72, 7.8]], "Ca": [[10.3, 10.12, 3.49], [2.64, 5.43, 6.61], [8.95, 6.53, 2.48], [9.44, 4.64, 6.06], [10.97, 3.09, 2.21], [4.58, 4.0, 8.76], [8.19, 2.4, 4.19], [3.69, 6.32, 2.85], [7.99, 2.09, 8.49], [5.84, 9.44, 10.37]], "O": [[1.91, 6.28, 4.45], [10.17, 6.31, 4.35], [3.97, 2.06, 5.05], [7.59, 6.99, 6.01], [0.26, 2.77, 8.46], [7.47, 10.62, 9.0], [1.48, 10.21, 6.92], [1.33, 7.59, 7.45], [4.85, 4.73, 6.64], [4.21, 8.55, 9.12], [1.79, 3.15, 3.92], [5.39, 0.32, 0.54], [0.89, 1.53, 10.9], [4.69, 2.5, 10.8], [0.86, 8.68, 0.27], [0.53, 7.91, 2.74], [10.53, 8.53, 9.24], [6.75, 9.98, 3.15], [8.34, 9.17, 7.27], [8.48, 0.11, 4.34], [7.18, 5.32, 1.54], [4.23, 4.36, 4.14], [9.77, 6.92, 7.35], [6.26, 0.8, 4.66], [5.65, 8.76, 5.42], [9.0, 2.21, 6.36], [6.94, 4.08, 4.91], [6.49, 3.03, 1.84], [3.87, 10.57, 4.73], [4.59, 0.6, 9.31], [10.86, 0.68, 5.9], [0.1, 4.01, 10.89], [4.88, 0.43, 6.97], [5.86, 2.24, 8.15], [0.56, 8.52, 5.13], [8.75, 3.74, 2.24], [9.58, 1.89, 10.42], [10.69, 6.4, 0.88], [10.44, 3.29, 4.29], [5.78, 7.32, 0.5], [3.15, 8.37, 5.92], [0.35, 6.01, 9.26], [9.3, 0.29, 7.65], [5.51, 6.27, 4.61], [0.84, 4.09, 6.03], [8.93, 5.52, 10.33], [3.83, 2.61, 2.34], [2.31, 6.54, 1.17], [3.96, 8.35, 3.33], [1.76, 1.52, 7.13], [4.73, 4.79, 1.04], [7.52, 7.0, 8.66], [2.5, 3.57, 8.11], [3.6, 6.15, 8.72], [10.24, 10.32, 10.65], [7.3, 7.73, 3.54], [8.79, 8.92, 2.25], [10.33, 0.87, 1.95], [6.39, 5.08, 10.03], [8.18, 4.4, 8.09]], "Si": [[0.05, 2.62, 10.02], [1.65, 8.74, 6.32], [7.75, 5.46, 9.18], [8.26, 7.59, 7.34], [0.02, 7.29, 8.34], [6.49, 7.48, 4.92], [5.96, 5.78, 0.51], [5.51, 4.72, 5.21], [4.79, 0.72, 5.39], [10.51, 5.49, 10.54], [4.15, 8.98, 4.74], [3.42, 2.99, 3.88], [10.44, 0.75, 0.38], [1.03, 7.39, 1.26], [4.94, 3.16, 1.29], [0.58, 7.09, 4.21]]}}, "density": {"method": "The volume that VASP's r²SCAN+rVV10 gave after the learned potential's quench.", "known_error": "It was 4% from the measured density (root mean square) in 45 oxide glasses and dense films.", "g_per_cm3": 2.43}, "thermal_conductivity": {"method": "Calculated by the harmonic theory of Allen and Feldman, in r²SCAN+rVV10 without spin, by our plane-wave PAW DFT code. That relaxed the cell's atoms again at its volume, to 0.003 eV/Å, and found its force constants by perturbation theory, at 500 eV and Γ. They were interpolated to 4×4×4 wavevectors, with the long-ranged forces of the Born charges. A mode's diffusivity sums its couplings to the others by the heat flux, and we gave that sum's delta function a Gaussian's standard deviation of 1.5 meV, which is four spacings of the lower half of the modes. The modes have Bose–Einstein statistics, and the structure is frozen at every temperature. Anharmonicity, the long free paths of sound waves, any electrons' heat and a film's interfaces are left out.", "known_error": "It usually reads low, and it failed its check on films. For about 55 bulk oxide glasses at room temperature, it gave a median 0.8 of the measured value, and 0.65 to 1.1 for eight in ten. About a quarter of those were measured as diffusivities, which we multiplied by our own heat capacities. For 19 oxide and nitride films the median was 0.8 too, but that range was 0.5 to 1.6, and it predicted the changes between one laboratory's films no better than assuming none. In–Zn and In–Ga–Zn oxides read 0.45 to 0.75, and no oxide of Hf or Zr could be checked. Other temperatures are nearly unchecked, and the cold values can be much lower still, as Si₃N₄'s was at 100 K.", "at_300_k_w_per_m_k": 0.676, "along_x_y_and_z_at_300_k_w_per_m_k": [0.612, 0.756, 0.661], "by_temperature_w_per_m_k": {"100 K": 0.382, "150 K": 0.501, "200 K": 0.58, "250 K": 0.635, "300 K": 0.676, "400 K": 0.732, "500 K": 0.768, "600 K": 0.792}}, "dielectric_response": {"method": "Perturbation theory in r²SCAN+rVV10 by our DFT code, on a shifted 2×2×2 mesh, with the ions' part from the harmonic modes at Γ. One soft mode can dominate that part in a cell.", "known_error": "These weren't themselves checked against measurements. In 356 oxide cells both constants were a median 2% above those of a method in VASP, whose static constant erred by about 25% against measured oxides. That one was 1.6 to 1.8 times too high for five of nine films with much La or Zr, and only 0.4 to 0.6 of the four highest measured constants, those of Nb₂O₅, SrTa₂O₆, LaLuO₃ and a bismuth borate.", "electronic_dielectric_constant": 2.43, "static_dielectric_constant": 5.98, "mean_born_charges_e": {"B": 2.11, "Ca": 2.35, "O": -1.64, "Si": 3.11}}, "notes_on_the_results": {"caution": ["In this cell, as last relaxed in r²SCAN+rVV10 by our DFT code, boron has only two neighbours within 2 Å at 1 of 12 sites. The learned potential's fast quench often leaves such atoms, which a real glass needn't have. In r²SCAN+rVV10, cells with them typically have a harmonic mode at 1,800 to 2,100 cm⁻¹, which cells without them lack."]}, "run_times": ["r²SCAN+rVV10 relaxation, perturbation theory with a field and Allen–Feldman sums in our DFT code (98 atoms): 399 s on 16 vCPUs (AMD EPYC)."]}